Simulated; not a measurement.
{"conductor": "Mo (bcc)", "boundary": "Σ9 (114)[1-10] symmetric tilt boundary", "disorientation_deg": 38.9, "guest": "Zn", "series": ["The resistance that guests add to the Σ9 (114)[1-10] symmetric tilt boundary of Mo (bcc)", "The resistance that Zn adds to conductors' grain boundaries"], "method": "Landauer transmission at zero bias between two semi-infinite perfect crystals, from plane-wave PAW DFT in our DFT code, in r²SCAN, PBEsol and LAK (the meta-GGA of Lebeda, Aschebrock and Kümmel), all on one structure. The junction's potential comes from a slab of 66 atoms, with about 15 Å or more of each crystal, k-points that span 38 Å or more, a Gaussian smearing of 0.1 eV and no search for lower electronic states. Each crystal's potential comes from a bulk run of its own. The plane waves fade out smoothly around 450 eV in r²SCAN, 300 eV in PBEsol and 570 eV in LAK. The conductance per area, G, is averaged over the electrons' energies at 300 K, with the atoms at rest, and is summed over 1,251 inequivalent k-points in r²SCAN, which the program refined. With G₁ and G₂ the perfect crystals' ballistic conductances, the specific resistance is 1/G − (1/G₁ + 1/G₂)/2, a formula that takes the arriving electrons' directions to be randomised. 1 fΩ m² is 10⁻¹⁵ Ω m². Those sizes and methods are of the cell with 4.75 guests per nm². The clean boundary has the same cutoffs, in its own repeat.", "structure_found_by": "The clean boundary is flat, ordered and at 0 K. 4,079 trials on interatomic potentials, ranked by the learned potential PET-MAD, proposed its forms. r²SCAN relaxed the best in a periodic bicrystal, whose boundaries are about 14 Å apart, and this is the lowest that ended soundly, or the simplest that ties with it. It was then set between two perfect crystals at r²SCAN's lattice, which were held at the offset of that bicrystal's grains, and r²SCAN relaxed the 20 Å between them again, in a slab with about 7 Å or more of each. At 1.19 guests per nm², a learned potential proposed the guest's sites, r²SCAN relaxed 6 of them, and the lowest sound one was taken. Each denser cell starts from that site in a smaller repeat, with no new search, so it needn't be the lowest form at its coverage, and whether it would form wasn't calculated. Every cell was relaxed as a bicrystal with guests at one of its two boundaries, whose grains could part and slide, and then between perfect crystals as the clean one was. The guests are an ordered array, and not a random one. The dilute guest had no moment over 0.1 μB, so no cell has spin.", "tests": "On 15 ordered grain boundaries in 11 conductors, 25 Å of each crystal in the slab changed the resistance by at most 0.5%. Relaxing a region about 10 Å thicker around each of those boundaries changed its resistance by at most 2%. As a second code, SIESTA with TBtrans repeated 200 of our smaller ordered boundaries in PBEsol, on the same structures and by the same formula. Of those, 95 had a guest, and 183 were drawn at random. It gave no result on 2 more. Our DFT code's whole resistance differed from SIESTA's by a median 1.3%, and by at most 20%. In seven null tests, in which the guest was the host's own atom in a shaken supercell, the resistance came within 1.5% of the clean boundary's, and our margin for a real change is twice that. Without the refined run, what the guests add in the main method moved by a median 0.2% of the clean boundary's resistance, and by at most 3%, in 51 cells of 19 cases. A null test at copper's coherent twin was then 3.6% off, so without that run the margin is 7% at a boundary that reflects under a tenth.", "lab_check": "We found no usable measurement of what a known amount of an impurity adds to a boundary's resistance. On elemental metals' clean boundaries this method missed its lab check, as in earlier studies, since real polycrystals resisted up to several times as much.", "the_dilute_site": {"about": "In r²SCAN, PBEsol and RPBE, on r²SCAN's structures, scaled to each method's lattice, at a fixed length and at 0 K. A negative energy favours the boundary over the guest's lowest site in the bulk. In 20 tests, twice the area moved such an energy by about 0.04 eV on average (3 to 6% of the mean size), and by 0.2 eV at most. The lab check above isn't of these energies.", "sort": "in place of Mo", "distance_from_the_boundary's_plane_A": 0.09, "segregation_energy_eV": {"r²SCAN": -0.73, "PBEsol": -0.66, "RPBE": -0.56}}, "by_coverage": [{"guests_per_nm2": 1.19, "guests'_spacing_along_their_rows_and_between_those_A": [8.9, 9.4], "doubts": ["Some of these results are doubtful; see the notes after them."], "results": {"r²SCAN": {"specific_resistance_fOhm_m2": 0.861, "conductance_per_fOhm_m2": 0.5971, "perfect_crystal's_ballistic_conductance_per_fOhm_m2": 1.23, "percent_of_channels_reflected": 51.4, "program's_estimate_of_the_k_sum's_error_in_the_conductance_percent": 0.7}, "PBEsol": {"specific_resistance_fOhm_m2": 0.819, "conductance_per_fOhm_m2": 0.6225, "perfect_crystal's_ballistic_conductance_per_fOhm_m2": 1.27, "percent_of_channels_reflected": 51.0, "program's_estimate_of_the_k_sum's_error_in_the_conductance_percent": 0.8}, "LAK": {"specific_resistance_fOhm_m2": 0.917, "conductance_per_fOhm_m2": 0.5679, "perfect_crystal's_ballistic_conductance_per_fOhm_m2": 1.19, "percent_of_channels_reflected": 52.1, "program's_estimate_of_the_k_sum's_error_in_the_conductance_percent": 0.8}}, "clean_boundary's_specific_resistance_fOhm_m2": {"r²SCAN": 0.891, "PBEsol": 0.839, "LAK": 0.959}, "added_resistance_fOhm_m2": {"r²SCAN": -0.029, "PBEsol": -0.02, "LAK": -0.041}, "added_as_percent_of_the_clean": {"r²SCAN": -3, "PBEsol": -2, "LAK": -4}, "agreement": "The change is within our margin of 3% in some of the methods.", "in_r²SCAN": {"guest's_neighbours_within_1.25_times_its_shortest_bonds_A": {"Mo": [2.57, 2.6, 2.65, 2.65, 2.65, 2.65, 2.66, 2.84, 2.85, 3.0, 3.0]}, "widening_over_the_clean_boundary_A": -0.06, "grains'_slide_from_the_start_A": 0.04, "largest_change_in_a_distance_under_3.5_A_from_the_start_A": 0.06, "guest's_Bader_charge_e": -0.48}, "notes_on_the_results": {"doubts": ["In r²SCAN and PBEsol and LAK this cell or the clean one lacks the second, refined self-consistent run, so their difference is less sure."]}}, {"guests_per_nm2": 2.37, "guests'_spacing_along_their_rows_and_between_those_A": [5.2, 8.1], "doubts": ["Some of these results are doubtful; see the notes after them."], "results": {"r²SCAN": {"specific_resistance_fOhm_m2": 0.83, "conductance_per_fOhm_m2": 0.6082, "perfect_crystal's_ballistic_conductance_per_fOhm_m2": 1.23, "percent_of_channels_reflected": 50.5, "program's_estimate_of_the_k_sum's_error_in_the_conductance_percent": 0.8}, "PBEsol": {"specific_resistance_fOhm_m2": 0.805, "conductance_per_fOhm_m2": 0.6273, "perfect_crystal's_ballistic_conductance_per_fOhm_m2": 1.27, "percent_of_channels_reflected": 50.5, "program's_estimate_of_the_k_sum's_error_in_the_conductance_percent": 0.8}, "LAK": {"specific_resistance_fOhm_m2": 0.872, "conductance_per_fOhm_m2": 0.5825, "perfect_crystal's_ballistic_conductance_per_fOhm_m2": 1.18, "percent_of_channels_reflected": 50.8, "program's_estimate_of_the_k_sum's_error_in_the_conductance_percent": 0.7}}, "clean_boundary's_specific_resistance_fOhm_m2": {"r²SCAN": 0.891, "PBEsol": 0.839, "LAK": 0.959}, "added_resistance_fOhm_m2": {"r²SCAN": -0.06, "PBEsol": -0.034, "LAK": -0.087}, "added_as_percent_of_the_clean": {"r²SCAN": -7, "PBEsol": -4, "LAK": -9}, "agreement": "All 3 methods with a value have it lower the resistance, by 4% to 9%.", "in_r²SCAN": {"guest's_neighbours_within_1.25_times_its_shortest_bonds_A": {"Mo": [2.57, 2.59, 2.63, 2.64, 2.64, 2.65, 2.66, 2.8, 2.81, 2.97, 3.02]}, "widening_over_the_clean_boundary_A": -0.12, "grains'_slide_from_the_start_A": 0.15, "largest_change_in_a_distance_under_3.5_A_from_the_start_A": 0.47, "guest's_Bader_charge_e": -0.47}, "notes_on_the_results": {"doubts": ["In r²SCAN and PBEsol and LAK this cell or the clean one lacks the second, refined self-consistent run, so their difference is less sure."]}}, {"guests_per_nm2": 4.75, "guests'_spacing_along_their_rows_and_between_those_A": [4.5, 4.7], "doubts": ["Some of these results are doubtful; see the notes after them."], "results": {"r²SCAN": {"specific_resistance_fOhm_m2": 0.99, "conductance_per_fOhm_m2": 0.5547, "perfect_crystal's_ballistic_conductance_per_fOhm_m2": 1.23, "percent_of_channels_reflected": 54.9, "program's_estimate_of_the_k_sum's_error_in_the_conductance_percent": 0.8}, "PBEsol": {"specific_resistance_fOhm_m2": 0.956, "conductance_per_fOhm_m2": 0.5727, "perfect_crystal's_ballistic_conductance_per_fOhm_m2": 1.27, "percent_of_channels_reflected": 54.8, "program's_estimate_of_the_k_sum's_error_in_the_conductance_percent": 0.8}, "LAK": {"specific_resistance_fOhm_m2": 1.04, "conductance_per_fOhm_m2": 0.5312, "perfect_crystal's_ballistic_conductance_per_fOhm_m2": 1.18, "percent_of_channels_reflected": 55.2, "program's_estimate_of_the_k_sum's_error_in_the_conductance_percent": 0.7}}, "clean_boundary's_specific_resistance_fOhm_m2": {"r²SCAN": 0.891, "PBEsol": 0.839, "LAK": 0.959}, "added_resistance_fOhm_m2": {"r²SCAN": 0.099, "PBEsol": 0.117, "LAK": 0.08}, "added_as_percent_of_the_clean": {"r²SCAN": 11, "PBEsol": 14, "LAK": 8}, "agreement": "All 3 methods with a value have it raise the resistance, by 8% to 14%.", "in_r²SCAN": {"guest's_neighbours_within_1.25_times_its_shortest_bonds_A": {"Mo": [2.56, 2.6, 2.6, 2.6, 2.62, 2.62, 2.69, 2.78, 2.79, 3.02, 3.02]}, "widening_over_the_clean_boundary_A": -0.21, "grains'_slide_from_the_start_A": 0.15, "largest_change_in_a_distance_under_3.5_A_from_the_start_A": 0.34, "guest's_Bader_charge_e": -0.44}, "notes_on_the_results": {"doubts": ["In r²SCAN and PBEsol and LAK this cell or the clean one lacks the second, refined self-consistent run, so their difference is less sure."]}}], "the_boundary": {"about": "In r²SCAN, for the clean boundary in the periodic bicrystal. A bond joins atoms within 3.8 Å. An atom is disturbed if its neighbours lie, as a root mean square, over a tenth of the shortest bond from their places in either grain.", "lattice_constants_A": [3.151, 3.151, 3.151], "energy_J_m2": 2.092, "excess_volume_A3_per_A2": 0.28, "repeat's_area_A2": 21.1, "the_boundary's_plane_is": "no mirror or glide plane", "disturbed_atoms_per_nm2": 28.5, "net_bonds_missing_per_nm2": 14.2, "shortest_distances_A": {"bicrystal": {"Mo–Mo": 2.55}, "bulk": {"Mo–Mo": 2.73}}}, "structure_at_4.75_guests_per_nm2": {"guest's_place_among_the_atoms_between_counted_from_0": 13, "repeat_in_the_plane_A": [[4.4559, 0.0, 0.0], [-2.2279, 4.7262, 0.0]], "lower_crystal": {"fills_the_heights_below_A": 3.952, "vectors_A": [[-4.4559, 0.0, 0.0], [-2.2279, -4.7262, 0.0], [2.2279, 2.1005, 0.7426]], "atoms_A": [["Mo", -1.115, 3.728, 6.551]]}, "atoms_between_A": [["Mo", 3.341, 2.149, 4.318], ["Mo", 1.113, 4.243, 5.063], ["Mo", 1.113, 1.616, 5.805], ["Mo", -1.115, 3.718, 6.539], ["Mo", 3.341, 1.089, 7.295], ["Mo", 1.113, 3.191, 8.043], ["Mo", 1.113, 0.566, 8.785], ["Mo", -1.115, 2.677, 9.487], ["Mo", 3.341, 0.019, 10.265], ["Mo", 1.113, 2.137, 10.999], ["Mo", -1.115, 4.204, 11.752], ["Mo", 3.341, 1.633, 12.346], ["Mo", 1.113, 3.953, 13.519], ["Zn", 1.113, 1.262, 13.637], ["Mo", 3.341, 1.767, 14.92], ["Mo", -1.115, 4.259, 15.531], ["Mo", 1.113, 2.197, 16.267], ["Mo", 3.341, 0.064, 16.974], ["Mo", -1.115, 2.731, 17.77], ["Mo", 1.113, 0.618, 18.475], ["Mo", 1.113, 3.239, 19.219], ["Mo", 3.341, 1.132, 19.952], ["Mo", -1.115, 3.764, 20.72], ["Mo", 1.113, 1.664, 21.452], ["Mo", 1.113, 4.291, 22.196], ["Mo", 3.341, 2.194, 22.936]], "upper_crystal": {"fills_the_heights_above_A": 23.305, "vectors_A": [[4.4559, 0.0, 0.0], [2.2279, 4.7262, 0.0], [-2.2279, -2.1005, 0.7426]], "atoms_A": [["Mo", 3.341, 1.146, 19.963]]}}, "run_times": ["r²SCAN relaxation between two leads, in our DFT code, 2 runs (44 atoms): 60 to 279 s each on 16 vCPUs (AMD EPYC, Intel Xeon Platinum 8259CL).", "r²SCAN relaxation of a bicrystal and its third vector, in our DFT code (144 atoms): 198 s on 32 vCPUs (AMD EPYC).", "r²SCAN relaxation of a bicrystal and its third vector, in our DFT code (144 atoms): 19 s on one H200.", "r²SCAN relaxation between two leads, in our DFT code, 2 runs (88 to 176 atoms): 302 to 631 s each on 32 vCPUs (AMD EPYC 9755, Intel Xeon).", "r²SCAN transmission in our DFT code (264 atoms): 6,803 s on 32 vCPUs (AMD EPYC).", "PBEsol transmission in our DFT code (264 atoms): 9,610 s on 32 vCPUs (AMD EPYC).", "LAK transmission in our DFT code, in which at least one calculation stopped for want of memory (264 atoms): 1,435 s on 32 vCPUs (AMD EPYC 9755).", "LAK transmission in our DFT code, 2 runs (132 to 264 atoms): 198 to 548 s each on one H100.", "r²SCAN transmission in our DFT code, 2 runs (66 atoms): 941 to 1,748 s each on 16 vCPUs (Intel Xeon, Intel Xeon 6975P-C).", "PBEsol transmission in our DFT code, 2 runs (66 atoms): 821 to 2,324 s each on 16 vCPUs (AMD EPYC 9755, Intel Xeon).", "LAK transmission in our DFT code, 2 runs (66 atoms): 818 to 2,119 s each on 16 vCPUs (AMD EPYC, Intel Xeon 6975P-C).", "r²SCAN relaxation of a bicrystal and its third vector, in our DFT code, 4 runs (36 to 72 atoms): 40 to 257 s each on 16 vCPUs (AMD EPYC, AMD EPYC 9755, Intel Xeon 6975P-C).", "r²SCAN transmission in our DFT code (132 atoms): 139 s on one H100.", "PBEsol transmission in our DFT code (132 atoms): 182 s on one H100."]}